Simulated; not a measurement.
{"property": "capture of carriers at a defect's level", "host": "α-Al₂O₃", "formula": "Al2O3", "space_group": "R-3c", "defect": "an interstitial Ag", "symbol": "Ag_i", "level": "(+1/0)", "series": ["Capture at the levels of Ag_i in α-Al₂O₃", "Capture at the (+1/0) level of Ag_i in α-Al₂O₃, alone and with a neighbouring defect", "Capture at the (+1/0) level of interstitials in α-Al₂O₃", "Capture at the (+1/0) level of interstitial Ag, in several hosts"], "method": "Every value is calculated by DFT, and not measured, in our plane-wave PAW DFT code. Each is under its method's name: the screened hybrid HSE06; DD-r²SCAN, which is r²SCAN with a share of 1/ε∞ = 0.322 of unscreened exact exchange; the middle-range hybrid HISS; or plain r²SCAN, whose gap is too narrow. The cell has 190 sites, on r²SCAN's lattice, with one mean-value k-point and smooth cutoffs centred on 510 eV (HSE06 and HISS) and 540 eV (DD-r²SCAN and r²SCAN). Each charge's start came from a search of many sites, shapes and spins in r²SCAN and HSE06. HSE06 relaxed those starts. To find two states that a downhill path joins, one charge's structure is then given the other charge and relaxed. Each method relaxed both states at those spins, and followed each along the line through the minima, with closed shells kept unpolarised. Lower electronic states were searched for at both minima's structures, and not at the other points. The points take a looser SCF tolerance than the default, which moved a test's energy by under 0.2 meV. Where the carrier leaves its orbital on the defect, the difference of the two curves is extended as a straight line. Levels have Kumagai and Oba's correction (Phys. Rev. B 89, 195205), and count from that method's own band edges. The ions beyond the cell are added, as a second vibration that a point charge displaces, to the relaxation energies, Huang–Rhys factors, light, barriers and cross-sections. Cross-sections follow Alkauskas, Yan and Van de Walle (Phys. Rev. B 90, 075202), on each method's anharmonic curves. All take HSE06's electron–phonon coupling with the bands within 26 meV of the edge, uncorrected for the cell's charge, and a point charge's Sommerfeld factor at HSE06's harmonic mean mass. That analysis is by our own code. There is no spin–orbit coupling, dispersion term, vibrational entropy or narrowing of the gap by vibrations.", "lab_check": {"result": "This kind missed most of the marks that were set before it was compared with measurements. Only its levels passed. The figures are HSE06's, mostly for Si, Ge and GaN, and no gate oxide or silicon nitride was checked.", "levels": "Passed in HSE06 and DD-r²SCAN, and missed in the other two. 55 of 57 were found, and missed by 0.13 eV on average (10% of the gap), and by up to 0.67. DD-r²SCAN's missed by 0.13, HISS's by 0.18 and r²SCAN's by 0.28. Differences within a host missed by 0.14 eV, which is 90% of their mean size, though those over 0.2 eV had the right sign in 93% of pairs. The only three in oxides (Ga₂O₃ and ZnO) were all about 0.4 eV too shallow (34 to 71% of their depth). HSE06's gaps of GaN and AlN are 8% too narrow, and the other hybrids' 5 to 16% too wide. Oxides' gaps may be further off.", "relaxation_energies": "Missed. 20 were too large by 0.17 eV on average (53% of the measured mean), as an offset and not a factor, and the other hybrids' were larger still. In GaN about 0.07 eV of that comes from how the measured ones are defined. Changes within a host were good to 28%, and those over 0.1 eV had the right sign in 96% of pairs. Ten phonon energies were 37% too low, largely as they leave out the ions beyond the cell.", "light": "Missed. All 16 energies were too low, by 0.45 eV on average (17%; DD-r²SCAN's missed by 12% and HISS's by 11%) and by up to 1.3 in ZnO, though changes over 0.2 eV within a host all had the right sign. Ten widths in GaN were within 11% on average, but their order was unreliable.", "cross_sections": "Missed badly. 30 of 44 got a value. The 16 that release under three times their relaxation energy were off by a median factor of 10, and by up to 10⁵. The other 14 were off by a median factor of about 6,000, and by up to 10¹⁰ or more, nearly all too low, as were all 7 at attractive centres.", "barriers": "Missed. The cross-sections' own had a value for only 11, which missed by 0.02 eV on average, or as much as their size. Of the 16 classical barriers on the curves, 8 were under 0.1 eV, and the rest were 0.12 to 2.3 eV. So a high barrier or a small cross-section here doesn't show that the real capture is slow."}, "known_error": "A random sample, of 69 levels of 25 defects, was repeated in HSE06 in a cell about twice as large, at one k-point. In gaps over 2 eV the levels moved by 0.3% of the gap on average, the relaxation energies by 1.5% of their mean and the barriers by 5% of theirs. In narrower gaps those were 1.3%, 7% and 27%, the last mostly in a few cases. Cross-sections typically moved under twofold, but at worst by over 10⁵ (in Ge). By the later, fuller set of those repeats, about one in nine distances between the minima, and one in seven Huang–Rhys factors, moved by 10% or more. Searching 26 crossings in all coordinates changed their barriers by about 20% of their mean, and lowered 5 by over 0.1 eV. In a small cell, VASP's HSE06 repeated 172 sums of the two relaxation energies to 0.3% of their mean in the wider gaps, and to 0.5% in the narrower. In one more it ended in another electronic state, and was 55% higher. A barrier that rests on an extended curve is rough. Searching 47 defects again, with three times the random moves, found a state that was over 0.1 eV lower at 5 of their 154 stable charges (3%), all in oxides.", "definitions": "Q is the mass-weighted distance along the straight line from the higher charge's minimum (x = 0) to the lower's (x = 1). A charge's relaxation energy is its energy at the other's structure above its own minimum. Its phonon energy is from the cell's curvature along Q about that minimum, and its Huang–Rhys factor counts the phonons in its relaxation. A barrier on the curves is the least classical energy at which the two states meet, with the carrier at its band's edge. Tunnelling or a crossing off the line can make a real activation energy far lower, and a repulsive centre's field adds to it. Marcus's is (released − λ)²/4λ, for the mean relaxation energy λ, where the two are within twofold. A capture is inverted if it releases more than the final charge's relaxation energy. Light's energies are vertical ones, between the level and that band's edge. They're given where they lie in the gap and both charges keep the carrier on the defect, and don't show that it glows. A width is at half height, for a Gaussian. It takes one vibration along the line for all those in the cell, and so is narrower than they would give wherever soft and stiff ones both take part. A cross-section is for direct capture by many phonons alone, into one final structure, and is the coefficient over √(3kT/m), with the density-of-states mass. It leaves out capture through excited or hydrogen-like states, other vibrations, Auger capture and light, so a real one can be far larger. The carrier is taken to be in its band, though many oxides trap holes by themselves. A host's atom between the sites, with an empty site beside it, has sometimes just swung aside by about 1 Å, with its bonds whole. A small v is a vacancy.", "notes_with_values_in_HSE06_unless_they_name_another_method": ["Some of these results are doubtful; see the notes after them."], "band_gap_eV": {"HSE06": 8.11, "DD-r²SCAN": 10.15, "HISS": 9.45, "r²SCAN": 7.15}, "level_above_valence_band_eV": {"HSE06": 6.9, "DD-r²SCAN": 7.99, "HISS": 7.67, "r²SCAN": 6.11}, "distance_between_the_minima_u½Å": {"HSE06": 3.95, "DD-r²SCAN": 4.28, "HISS": 4.2, "r²SCAN": 3.96}, "longest_move_of_an_atom_Å": {"HSE06": 0.3, "DD-r²SCAN": 0.32, "HISS": 0.32, "r²SCAN": 0.3}, "part_of_each_relaxation_energy_from_ions_beyond_the_cell_eV": 0.39, "states": [{"charge": 1, "net_spin_μB": 0, "structure_in_HSE06": "One Ag lies between the sites, with 6 O at 2.17 to 2.18 Å and 2 Al at 2.26 Å.", "relaxation_energy_eV": {"HSE06": 1.59, "DD-r²SCAN": 1.68, "HISS": 1.71, "r²SCAN": 1.53}, "phonon_energy_meV": {"HSE06": 27, "DD-r²SCAN": 26, "HISS": 27, "r²SCAN": 26}, "Huang_Rhys_factor": {"HSE06": 48.0, "DD-r²SCAN": 53.0, "HISS": 52.0, "r²SCAN": 47.0}}, {"charge": 0, "net_spin_μB": 1, "structure_in_HSE06": "One Ag lies between the sites, with 2 Al at 2.18 to 2.40 Å and 6 O at 2.23 to 2.27 Å. Of the host's other atoms, these have drawn apart: O–Al from 1.86 to 2.46 Å, Al–O from 1.86 to 2.46 Å and Al–O from 1.86 to 2.46 Å.", "relaxation_is_a_rough_one_from_an_extended_curve_in": "HSE06, DD-r²SCAN, HISS and r²SCAN", "relaxation_energy_eV": {"HSE06": 1.83, "DD-r²SCAN": 2.11, "HISS": 2.13, "r²SCAN": 1.68}, "phonon_energy_meV": {"HSE06": 33, "DD-r²SCAN": 34, "HISS": 34, "r²SCAN": 32}, "Huang_Rhys_factor": {"HSE06": 47.0, "DD-r²SCAN": 55.0, "HISS": 54.0, "r²SCAN": 44.0}}], "electron_capture": {"reaction": "Ag_i(+1) + e⁻ → Ag_i(0)", "centre": "attractive", "energy_released_eV": {"HSE06": 1.21, "DD-r²SCAN": 2.15, "HISS": 1.77, "r²SCAN": 1.04}, "barrier_rests_on_an_extended_curve_in": "HSE06, DD-r²SCAN, HISS and r²SCAN", "barrier_on_the_curves_eV": {"HSE06": 0.05, "DD-r²SCAN": 0.0, "HISS": 0.02, "r²SCAN": 0.07}, "Marcus's_barrier_eV": {"HSE06": 0.04, "DD-r²SCAN": 0.01, "HISS": 0.0, "r²SCAN": 0.05}, "absorbed_light_that_frees_the_carrier_eV": {"HSE06": 2.8, "DD-r²SCAN": 3.84, "HISS": 3.49, "r²SCAN": 2.57}, "doubts_on_the_cross_section": "A value over 1.1e-13 cm² passes what s-wave scattering allows at 300 K, so it only shows that the capture is very fast.", "direct_multiphonon_cross_section_at_300_K_cm²": {"HSE06": 4.5e-13, "DD-r²SCAN": 3.5e-12, "HISS": 1.8e-12, "r²SCAN": 3.3e-13}, "its_range_among_the_hybrids_in_decades": 0.9, "in_HSE06": {"coupling_eV_per_u½Å": 0.14, "coupling_taken_at": "Ag_i(0)", "Sommerfeld_factor_at_300_K": 10.0, "coefficient_at_300_K_cm³_per_s": 8.6e-06, "cross_section_cm²": {"150 K": 5.7e-13, "450 K": 3.8e-13}, "its_activation_energy_near_300_K_eV": -0.01}}, "hole_capture": {"reaction": "Ag_i(0) + h⁺ → Ag_i(+1)", "centre": "neutral", "energy_released_eV": {"HSE06": 6.9, "DD-r²SCAN": 7.99, "HISS": 7.67, "r²SCAN": 6.11}, "barrier_on_the_curves_eV": {"HSE06": "over 2.5", "DD-r²SCAN": "over 2.5", "HISS": "over 2.5", "r²SCAN": "over 2.5"}, "Marcus's_barrier_eV": {"HSE06": "over 2.5", "DD-r²SCAN": "over 2.5", "HISS": "over 2.5", "r²SCAN": "over 2.5"}, "emitted_light_eV": {"HSE06": 5.32, "DD-r²SCAN": 6.31, "HISS": 5.96, "r²SCAN": 4.58}, "its_width_at_0_K_eV": {"HSE06": 0.62, "DD-r²SCAN": 0.62, "HISS": 0.63, "r²SCAN": 0.61}, "doubts_on_the_cross_section": "In HSE06 the capture releases over three times its relaxation energy, where one vibration gives far too little, and other routes usually take over.", "direct_multiphonon_cross_section_at_300_K_cm²": {"HSE06": "under 1e-24", "DD-r²SCAN": "under 1e-24", "HISS": "under 1e-24", "r²SCAN": "under 1e-24"}, "in_HSE06": {"coupling_eV_per_u½Å": 0.021, "coupling_taken_at": "Ag_i(0)", "Sommerfeld_factor_at_300_K": 1.0}}, "agreement_between_methods": {"the_level_lies": {"in the gap's upper half": "HSE06, DD-r²SCAN, HISS and r²SCAN"}, "the_lower_barrier_on_the_curves_is": {"the electron's": "HSE06, DD-r²SCAN, HISS and r²SCAN"}, "the_electron's_capture_is": {"not inverted": "HSE06, HISS and r²SCAN", "inverted": "DD-r²SCAN"}, "the_hole's_capture_is": {"inverted": "HSE06, DD-r²SCAN, HISS and r²SCAN"}, "range_of_λ_among_the_hybrids_as_percent_of_its_mean": 12}, "atoms_in_HSE06": {"orbital_that_takes_the_carrier": "By Löwdin's projections at x = 0.5 and one k-point, which can make like atoms differ, it has 31% on Al2 (mostly s), 12% on Ag1 (mostly s), 8% on O3 (mostly p), 8% on O2 (mostly p) and 8% on O6 (mostly p), and 5% on the half of the atoms that is furthest from the defect.", "bonds_and_near_distances_that_change_most_Å_from_+1_to_0": ["Al2–O6 2.069 → 2.458", "O3–Al2 2.070 → 2.459", "Al2–O2 2.074 → 2.458", "Al3–O3 2.117 → 1.896", "O2–Al4 2.114 → 1.897", "Al5–O6 2.112 → 1.897"], "columns": "atom | place at x = 0, in Å from the defect's middle | move to x = 1, in Å | moments at x = 0 and 1, in μB | Bader charges likewise", "nearest_atoms": ["Ag1 | 0.00 0.00 0.00 | -0.01 0.00 0.26 | 0.00 0.23 | 0.40 0.00", "O1 | 1.79 -0.05 -1.22 | -0.07 -0.01 0.01 | 0.00 0.00 | -1.65 -1.68", "O2 | 0.84 -1.58 1.23 | 0.09 -0.26 -0.13 | 0.00 0.10 | -1.65 -1.67", "O3 | 0.94 1.53 1.23 | 0.18 0.20 -0.13 | 0.00 0.10 | -1.65 -1.67", "O4 | -0.95 -1.52 -1.22 | 0.03 0.07 0.01 | 0.00 0.00 | -1.65 -1.68", "O5 | -0.85 1.58 -1.22 | 0.04 -0.05 0.01 | 0.00 0.00 | -1.65 -1.68", "O6 | -1.80 0.06 1.22 | -0.27 0.05 -0.13 | 0.00 0.10 | -1.65 -1.67", "Al1 | -0.01 0.00 -2.26 | 0.00 0.00 0.11 | 0.00 0.00 | 2.56 2.57", "Al2 | -0.01 0.00 2.26 | 0.00 0.00 0.17 | 0.00 0.23 | 2.57 2.35", "Al3 | 2.45 1.42 -0.25 | -0.03 0.03 0.00 | 0.00 0.01 | 2.58 2.58", "Al4 | -0.01 -2.83 -0.25 | 0.04 0.01 0.00 | 0.00 0.01 | 2.58 2.58", "Al5 | -2.46 1.42 -0.25 | -0.01 -0.04 0.00 | 0.00 0.01 | 2.58 2.58"]}, "curves_in_HSE06": {"columns": "x | Q in u½Å | the cell's energy in eV above its own minimum, of Ag_i(+1) | of Ag_i(0). Brackets mark a point that the curve leaves out, as one charge's electrons are changing their state there or before it, and a dash one that wasn't obtained.", "points": ["-1.02 | -4.03 | 2.665 | (3.637)", "-0.81 | -3.22 | 1.460 | (2.457)", "-0.59 | -2.34 | 0.659 | (1.675)", "-0.34 | -1.36 | 0.190 | (1.212)", "0.00 | 0.00 | 0.000 | (0.955)", "0.25 | 0.99 | 0.076 | (0.772)", "0.50 | 1.98 | 0.292 | 0.425", "0.75 | 2.96 | 0.653 | 0.118", "1.00 | 3.95 | 1.191 | 0.000", "1.28 | 5.05 | 2.043 | 0.167", "1.52 | 6.01 | 3.056 | 0.616", "1.77 | 7.01 | 4.401 | 1.413", "2.03 | 8.03 | 6.122 | 2.612"]}, "host_crystal": {"primitive_cell_Å": ["-4.7596 0.0000 0.0000", "2.3798 -4.1219 0.0000", "-2.3798 1.3740 4.3321"], "supercell_matrix": [[-2, -3, -1], [0, 2, -1], [3, 0, -1]], "nearest_image_Å": 12.7, "means_over_directions_in_r²SCAN": {"optical_permittivity": 3.1, "static_permittivity": 10.1, "mean_longitudinal_optical_phonon_meV": 108}, "masses_of_one_band_and_valley_in_HSE06": {"electron": {"density_of_states": 0.38, "harmonic_mean": 0.38}, "hole": {"density_of_states": 2.1, "harmonic_mean": 0.9}}}, "notes_on_the_results": {"notes_with_values_in_HSE06_unless_they_name_another_method": ["The search for starts, in HSE06 or r²SCAN, met a state a little under its own lowest Ag_i(+1), at this charge or another, in which the host had rearranged further or another defect had formed. That state wasn't taken as a start.", "Ag_i(0) is never the lowest charge (a negative U), by at least 0.30 eV: +1 and -1 are equal at 6.60 eV from the valence band's edge."]}, "run_times": ["HSE06 relaxation and search for lower electronic states in our DFT code, 3 runs (191 atoms): 19 to 24 s each on one H100.", "HSE06 in our DFT code: both charges' relaxations, the points of both curves, and the searches for lower electronic states (191 atoms): 145 s on one H100.", "HSE06 relaxation of the perfect supercell, and band edges in the primitive cell, in our DFT code (190 atoms): 22 s on one H200.", "HSE06 electron–phonon couplings with the band edges in our DFT code (191 atoms): 101 s on one H100.", "DD-r²SCAN in our DFT code: both charges' relaxations, the points of both curves, and the searches for lower electronic states (191 atoms): 197 s on one H100.", "DD-r²SCAN relaxation of the perfect supercell, and band edges in the primitive cell, in our DFT code (190 atoms): 14 s on one H200.", "HISS in our DFT code: both charges' relaxations, the points of both curves, and the searches for lower electronic states (191 atoms): 193 s on one H100.", "HISS relaxation of the perfect supercell, and band edges in the primitive cell, in our DFT code (190 atoms): 28 s on one H200.", "r²SCAN in our DFT code: both charges' relaxations, the points of both curves, and the searches for lower electronic states (191 atoms): 669 s on 32 vCPUs (AMD EPYC 9755).", "r²SCAN relaxation of the perfect supercell, and band edges in the primitive cell, in our DFT code (190 atoms): 12 s on 32 vCPUs (AMD EPYC)."]}